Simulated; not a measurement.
{"formula": "Zr5NiPb3", "space_group": "P6_3/mcm", "property": "optical response and colour of a metal", "method": {"name": "r²SCAN", "program": "dft", "known_error": "In our tests on 21 metals, its reflectance near 633 nm missed the measured one by 4 percentage points in the median, but by 19 to 28 in copper, TiN and AuAl₂, and in an earlier test by 38 in VN."}, "notes": ["The spectrum is that of independent particles, without local fields or spin–orbit coupling. The free electrons' damping isn't calculated, but taken as 0.1 eV. The transitions between bands are smeared by 0.1 eV, and their lifetimes, which would smooth peaks and dips, are left out.", "A reflectance is a flat surface's at normal incidence, and the colour is that of its mirror reflection in daylight. They and ε are means over polarisations. The film is free-standing and has that mean ε, and the sunlight is AM1.5G. The sphere is far smaller than the wavelength, and a value for a range is a mean over photon energy.", "The lowest plasmon is taken as the first energy at which ε₁ rises through zero with an ε₂ under 2, or under 5 if that zero is sharp. The strongest peak of energy loss can lie far higher. Over 8 eV ε₁ often grazes zero, so the plasmon can be many eV wide, and another zero could have counted. Its energy hasn't been tested against measurement."], "values": {"unscreened_plasma_energy_of_free_electrons_eV": 2.87, "least_unscreened_plasma_energy_over_polarisations_eV": 1.78, "polarisation_of_plasmon_and_onset": "along c", "lowest_plasmon_eV": 15.5, "interband_onset_eV": null, "reflectance_percent": {"450 nm": 47, "550 nm": 49, "633 nm": 47, "650 nm": 47}, "permittivity_at_633_nm": {"ε1": 7.3, "ε2": 17}, "interband_ε2": {"0.5 eV": 64, "0.75 eV": 34, "1 eV": 25, "1.25 eV": 18, "1.5 eV": 18, "2 eV": 17, "3 eV": 15, "5 eV": 11}, "colour_CIELAB": {"L*": 75, "a*": -3, "b*": 1, "C*": 3}, "sunlight_absorbed_by_an_opaque_piece_percent": 48, "daylight_through_a_10_nm_film_percent": 24, "width_of_hyperbolic_range_eV": 0.0, "absorption_of_a_small_sphere_in_water_um2_per_um3": {"400 to 700 nm": 13, "700 to 1350 nm": 6.0}, "mean_interband_ε2_from_800_to_2500_nm": 29}, "structure": {"cell": {"a": 8.744, "c": 5.922}, "sites": [["Zr", "4d", "1/3", "2/3", 0], ["Zr", "6g", 0.2461, 0, 0.25], ["Ni", "2b", 0, 0, 0], ["Pb", "6g", 0.6073, 0, 0.25]], "relaxed_in": "r²SCAN", "starting_structure": "a calculated one from the Open Quantum Materials Database"}, "ground_state": {"method": "r²SCAN", "program": "dft", "energy_above_hull_meV_per_atom": 0, "magnetic_order": "none"}, "notes_on_the_results": {"notes": ["The free electrons' plasma energy is 2.87 eV (1.8 across c and 4.3 along c). The plasmon is given for light polarised along c, where the crystal conducts best. That polarisation's ε₁ first rises through zero at 1.84 eV, but with an ε₂ of 17 that is too damped to count as a plasmon. The lowest zero that is sharp, or has little loss, is the plasmon at 15.50 eV.", "For light polarised along c, the ε₂ of the transitions between bands is already over 1 at 0.3 eV, the lowest energy that is looked at, so no onset is given. A clear window, in which it stays under 1 just above the plasmon, is looked for only where the plasmon lies under 5 eV.", "At 633 nm, depending on the polarisation, it reflects 44% across c and 51% along c, a contrast of 6 points by the unrounded values.", "Between 0.5 and 5 eV, a small sphere of it in water absorbs with its most prominent peak at 1.27 eV, where its cross-section for each volume is 7.1 μm² per μm³ and ε is 3.1 + 13i for the polarisation that absorbs most. By 5 eV that cross-section has risen further, to 47. The sphere's plasmon needs ε₁ near −3.5 and a small ε₂.", "From 1.18 eV to 1.84 eV, ε₁ is negative for one polarisation and positive for another, and that is the widest of several such stretches. But to count as hyperbolic it has to be larger in size than ε₂ in both, and no such range is 0.05 eV wide. Within that stretch it comes nearest at 1.64 eV, where ε is 11 + 17i across c and −5.9 + 21i along c."]}, "run_times": {"this_property": ["r²SCAN single point with independent-particle optics (18 atoms, 200 k-points, 294 bands, k·p interpolation between the k-points): 3.5 min on 4 vCPUs (AMD EPYC)."]}}